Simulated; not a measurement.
{"formula": "Rb2AcReN4", "space_group": "Pmn2_1", "property": "spin–orbit splittings at the band edges", "method": {"name": "r²SCAN with spin–orbit coupling", "program": "dft", "known_error": "In our tests on 11 semiconductors with no atom heavier than tellurium, r²SCAN's split-off energies were typically 5% under the measured ones (in Carrier and Wei, arXiv:cond-mat/0403409), while its gaps are usually too narrow, and its spin splittings have had only one test against measurement (Sakano et al., arXiv:1205.3005)."}, "notes": ["The bands, and so the gap, were made self-consistent with spin–orbit coupling, with no atom moved.", "Coordinates of k are in the reciprocal axes of the conventional cell.", "The remaining notes are on the crystal's structure and ground state.", "The gap in r²SCAN is typically 20 to 30% too narrow, by our tests."], "structure": {"cell": {"a": 7.215, "b": 8.221, "c": 5.908}, "sites": [["Rb", "4b", 0.2314, 0.1347, 0], ["Ac", "2a", 0, 0.4054, 0.4782], ["Re", "2a", 0, 0.6692, 0.9526], ["N", "2a", 0, 0.4556, 0.0392], ["N", "2a", 0, 0.6683, 0.6483], ["N", "4b", 0.2137, 0.7722, 0.038]], "relaxed_in": "r²SCAN", "starting_structure": "a calculated one from the Alexandria database"}, "values": {"r²SCAN_gap_without_the_coupling_eV": 2.36, "r²SCAN_gap_with_the_coupling_eV": 2.35, "valence_top_at": "near k = (0.04, 0, 0)", "conduction_bottom_at": "near k = (0.01, 0, 0)", "valence_spin_splitting_meV": 11, "valence_spin_splitting_coefficient_α_eV_Å": 0.16, "conduction_spin_splitting_meV": 0, "conduction_spin_splitting_coefficient_α_eV_Å": 0.05}, "ground_state": {"method": "r²SCAN", "program": "dft", "energy_above_hull_meV_per_atom": 13, "magnetic_order": "none"}, "notes_on_the_results": {"notes": ["Without the coupling, neither edge is a threefold level that lies clear of the other bands, so no split-off energy is given.", "Spins at the valence edge: the band's two branches lie 11 meV apart. The edge lies 0.036 Å⁻¹ from Γ, where time reversal makes them meet, and 3.2 meV higher than the band there. Near Γ they part by 2αk, with a linear coefficient α of 0.16 eV Å along [1 0 0] and next to nothing across it. The spins keep mostly to one axis, along [0 1 0]. Their component along it makes up 100% of their squared length, with each direction of k weighted by its splitting squared. Rashba's pattern makes up 52% of the spins' squared length, with the same weights.", "Spins at the conduction edge: the band's two branches lie within 1 meV of each other. Near Γ they part by 2αk, with a linear coefficient α of 0.05 eV Å along [1 0 0] and next to nothing across it. The spins keep mostly to one axis, along [0 1 0]. Their component along it makes up 94% of their squared length, with each direction of k weighted by its splitting squared. Rashba's pattern makes up 75% of the spins' squared length, with the same weights."]}, "run_times": {"this_property": ["r²SCAN+SOC single point with band energies (16 atoms, 36 k-points, with a search for the band edges over many further k-points): 10 min on 16 vCPUs (Intel Xeon)."]}}